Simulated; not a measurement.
{"formula": "YCo3", "space_group": "R-3m", "property": "surface energy and work function", "of": {"face": "(1 0 -1 1)", "terminations": ["Y, with Co at 0.40 Å beneath it as cut", "Co, with Y at 0.21 Å beneath it as cut"]}, "method": {"name": "r²SCAN on a slab", "program": "dft", "known_error": "In our r²SCAN tests on four faces of Fe and Ni, work functions were 0.25 to 1.0 eV too low, and Fe's mean surface energy matched measurement; other magnets' are untested."}, "notes": ["The slab was started in the crystal's magnetic order, and no other was tried at the face.", "The surface stress is rough: in our test on one face of a metal, it went from 0.8 to 1.9 N/m with the mesh and the thickness.", "The moments are sizes, for each element's outermost atoms, however deep those lie. Each is within a sphere whose radius is about 0.4 of its atom's shortest bond, so a change in that bond at the face changes the value by that alone.", "The slab's two sides differ, so its energy and stress are their means, and any pair of numbers is in the order of the terminations.", "The slab is bare and stoichiometric. A learned potential (PET-OMat) chose its cut and starting positions, from which r²SCAN relaxed it, with its middle held. A reconstruction may have been missed, and no other thickness was tried.", "The remaining notes are on the crystal's structure and ground state.", "r²SCAN puts the magnetic metals Cr, Fe and Co too low in energy beside many of their compounds, so one that has been made can seem unstable, most of all where that element is among its competing phases.", "r²SCAN can give a metal moments that are too large, or that the real one lacks, and can choose the wrong order."], "values": {"mean_surface_energy_J_per_m2": 1.63, "work_function_eV": [2.63, 3.21], "mean_tensile_surface_stress_averaged_over_directions_N_per_m": 2.8, "outer_atoms_move_out_from_slab_middle_A": [{"Y": -0.24}, {"Co": -0.22}], "moment_within_spheres_of_topmost_atoms_μB": [{"Co": 1.86, "Y": 0.21}, {"Co": 1.96, "Y": 0.28}], "their_moment_within_spheres_in_the_crystal_μB": [{"Co": 1.68, "Y": 0.27}, {"Co": 1.68, "Y": 0.32}]}, "structure": {"cell": {"a": 5.036, "c": 24.078}, "sites": [["Y", "3a", 0, 0, 0], ["Y", "6c", 0, 0, 0.142], ["Co", "3b", 0, 0, 0.5], ["Co", "6c", 0, 0, 0.3276], ["Co", "18h", 0.1737, 0.8263, 0.2531]], "relaxed_in": "r²SCAN", "starting_structure": "a measured one from the Crystallography Open Database", "slab": {"atoms": 36, "thickness_A": 12.9, "surface_cell": {"a": 5.04, "b": 8.54, "gamma": 107.2}}}, "ground_state": {"method": "r²SCAN", "program": "dft", "energy_above_hull_meV_per_atom": 42, "magnetic_order": "ferromagnetic"}, "notes_on_the_results": {"notes": ["The cut breaks 41.4 Y–Co (2.91 to 3.17 Å), 17.0 Co–Co (2.35 to 2.92 Å) and 7.3 Y–Y (3.14 to 3.42 Å) bonds per nm², for the two new faces together.", "Another cut of this face gives 1.6 J/m²."]}, "run_times": {"this_property": ["The learned potential PET-OMat, first guess at the structure, which DFT may not use (12 atoms): 12 s on 4 vCPUs (Intel Xeon).", "The learned potential PET-OMat, screening and relaxations of candidate slabs, 3 runs (at most 96 atoms): from 65 s (1 face) to 4.9 min (12 faces) on 16 vCPUs (AMD EPYC), summing to 7.2 min.", "r²SCAN relaxation in a fixed cell (24 atoms, 64 k-points, spin-polarised, cell with vacuum, 5 steps): 2.1 min on 4 vCPUs (AMD EPYC 9R45).", "r²SCAN relaxation in a fixed cell, 2 runs (spin-polarised, cell with vacuum): 9.6 min (36 atoms, 64 k-points, 9 steps) and 14 min (48 atoms, 40 k-points, 12 steps) on 16 vCPUs.", "r²SCAN relaxation in a fixed cell, 2 runs (spin-polarised, cell with vacuum): 10 s (36 atoms, 40 k-points, 10 steps) and 18 s (72 atoms, 20 k-points, 7 steps) on one H100 GPU.", "r²SCAN single point, 3 runs (spin-polarised): from 3.6 min (24 atoms, 121 k-points, cell with vacuum) to 23 min (12 atoms, 1,232 k-points) on 4 vCPUs, summing to 32 min.", "r²SCAN single point, 6 runs (spin-polarised): from 1.9 min (36 atoms, 77 k-points, cell with vacuum) to 8.3 min (12 atoms, 1,936 k-points) on 16 vCPUs, summing to 29 min.", "r²SCAN single point (24 atoms, 693 k-points, spin-polarised): 21 s on one H100 GPU.", "Together these used 18 vCPU-hours and 49 s of an H100.", "These runs were for 5 cuts of its faces together."]}}